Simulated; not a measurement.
{"series": "Core levels of the products of the adsorption of ZnEt2 on bare oxides", "what_changes": "the oxide", "about": "These values are gathered from the members' own records, and the series may have further members that aren't given here. A pair of members is compared in the methods that have both. The methods disagree on it if two put it in opposite orders, each by more than any stated margin, and it's otherwise too close to tell if one is within that margin. Signs are counted likewise. A percentage is null where the mean size is within the margin. Agreement between methods doesn't show that they're right.", "quantities": [{"quantity": "Zn 2p3/2 binding energy from the clean face's vacuum level, in eV", "methods_and_checks": ["Plane-wave PAW DFT in VASP 6.6.1, as the difference of total energies with and without a core hole, corrected on a surface for the hole's periodic images. Each functional takes the same structure, which r²SCAN+rVV10 in our DFT code relaxed, mostly from a learned potential's proposal. Each element's binding energies are tied to one measured line, so the functionals' agreement on their size shows little, and it's their changes between members that test them. The runs have a frozen core, and on our test molecules r²SCAN's 2p shifts of Al, Si, P and S were on average 6 to 7% larger than all-electron PySCF's, by up to 0.6 eV, and some metals' were off by as large a share or more. A small shift whose initial- and final-state parts nearly cancel can be off by a larger one. A member with unlike atoms of an element gives the sort that its note names. Unless the quantity names an element, that atom can be of another element from one member to the next, as the one that binds comes first. Outside metals each face has its own zero, its vacuum level, so a change of binding energy between faces includes that of their potentials, and spectra wouldn't show it as it stands. Members can differ in their site and coverage, and their own records have the known errors."], "members": [{"member": "bare α-Al₂O₃(0001)", "note": "2p3/2 of Zn in C2H5Zn, bonded to C, and to 3 O of the surface; its sort is unchecked against measurements", "r²SCAN": 1026.68, "HSE06": 1026.71, "PBEsol": 1026.6}, {"member": "bare Cu₂O(111)", "note": "2p3/2 of Zn in C2H5Zn, bonded to C, and to 2 O and Cu of the surface; its own record has a doubt; its sort is unchecked against measurements", "r²SCAN": 1026.99, "HSE06": 1027.14, "PBEsol": 1026.91}, {"member": "bare β-Ga₂O₃(010)", "note": "2p3/2 of Zn in C2H5Zn, bonded to C, and to 2 O and Ga of the surface; its sort is unchecked against measurements", "r²SCAN": 1028.64, "HSE06": 1028.72, "PBEsol": 1028.5}], "agreement": {"margin": 0.1, "all methods": {"on_each_member's_sign": {"agree": 3, "disagree": 0}, "on_each_pair's_order": {"agree": 3, "disagree": 0}}, "HSE06 against r²SCAN": {"on_each_member's_sign": {"agree": 3, "disagree": 0}, "on_each_pair's_order": {"agree": 3, "disagree": 0}, "mean_difference": 0.0867, "mean_absolute_difference_as_percent_of_the_mean_size": 0.0, "mean_absolute_difference_in_changes_between_members_as_percent_of_their_mean_size": 6.1}, "PBEsol against r²SCAN": {"on_each_member's_sign": {"agree": 3, "disagree": 0}, "on_each_pair's_order": {"agree": 3, "disagree": 0}, "mean_difference": -0.1, "mean_absolute_difference_as_percent_of_the_mean_size": 0.0, "mean_absolute_difference_in_changes_between_members_as_percent_of_their_mean_size": 3.1}}}, {"quantity": "shift from free ZnEt2's Zn bonded to 2 C, in eV", "methods_and_checks": ["Plane-wave PAW DFT in VASP 6.6.1, as the difference of total energies with and without a core hole, corrected on a surface for the hole's periodic images. Each functional takes the same structure, which r²SCAN+rVV10 in our DFT code relaxed, mostly from a learned potential's proposal. Each element's binding energies are tied to one measured line, so the functionals' agreement on their size shows little, and it's their changes between members that test them. The runs have a frozen core, and on our test molecules r²SCAN's 2p shifts of Al, Si, P and S were on average 6 to 7% larger than all-electron PySCF's, by up to 0.6 eV, and some metals' were off by as large a share or more. A small shift whose initial- and final-state parts nearly cancel can be off by a larger one. A member with unlike atoms of an element gives the sort that its note names. Unless the quantity names an element, that atom can be of another element from one member to the next, as the one that binds comes first. Outside metals each face has its own zero, its vacuum level, so a change of binding energy between faces includes that of their potentials, and spectra wouldn't show it as it stands. Members can differ in their site and coverage, and their own records have the known errors."], "members": [{"member": "bare α-Al₂O₃(0001)", "note": "2p3/2 of Zn in C2H5Zn, bonded to C, and to 3 O of the surface; counted from free ZnEt2's Zn bonded to 2 C; its sort is unchecked against measurements", "r²SCAN": -1.73, "HSE06": -1.7, "PBEsol": -1.76}, {"member": "bare Cu₂O(111)", "note": "2p3/2 of Zn in C2H5Zn, bonded to C, and to 2 O and Cu of the surface; counted from free ZnEt2's Zn bonded to 2 C; its own record has a doubt; its sort is unchecked against measurements", "r²SCAN": -1.43, "HSE06": -1.27, "PBEsol": -1.46}, {"member": "bare β-Ga₂O₃(010)", "note": "2p3/2 of Zn in C2H5Zn, bonded to C, and to 2 O and Ga of the surface; counted from free ZnEt2's Zn bonded to 2 C; its sort is unchecked against measurements", "r²SCAN": 0.22, "HSE06": 0.31, "PBEsol": 0.14}], "agreement": {"margin": 0.1, "all methods": {"on_each_member's_sign": {"agree": 3, "disagree": 0}, "on_each_pair's_order": {"agree": 3, "disagree": 0}}, "HSE06 against r²SCAN": {"on_each_member's_sign": {"agree": 3, "disagree": 0}, "on_each_pair's_order": {"agree": 3, "disagree": 0}, "mean_difference": 0.0933, "mean_absolute_difference_as_percent_of_the_mean_size": 8.3, "mean_absolute_difference_in_changes_between_members_as_percent_of_their_mean_size": 6.7}, "PBEsol against r²SCAN": {"on_each_member's_sign": {"agree": 3, "disagree": 0}, "on_each_pair's_order": {"agree": 3, "disagree": 0}, "mean_difference": -0.0467, "mean_absolute_difference_as_percent_of_the_mean_size": 4.1, "mean_absolute_difference_in_changes_between_members_as_percent_of_their_mean_size": 2.6}}}, {"quantity": "C 1s binding energy from the clean face's vacuum level, in eV", "methods_and_checks": ["Plane-wave PAW DFT in VASP 6.6.1, as the difference of total energies with and without a core hole, corrected on a surface for the hole's periodic images. Each functional takes the same structure, which r²SCAN+rVV10 in our DFT code relaxed, mostly from a learned potential's proposal. Each element's binding energies are tied to one measured line, so the functionals' agreement on their size shows little, and it's their changes between members that test them. The runs have a frozen core, and on our test molecules r²SCAN's 2p shifts of Al, Si, P and S were on average 6 to 7% larger than all-electron PySCF's, by up to 0.6 eV, and some metals' were off by as large a share or more. A small shift whose initial- and final-state parts nearly cancel can be off by a larger one. A member with unlike atoms of an element gives the sort that its note names. Unless the quantity names an element, that atom can be of another element from one member to the next, as the one that binds comes first. Outside metals each face has its own zero, its vacuum level, so a change of binding energy between faces includes that of their potentials, and spectra wouldn't show it as it stands. Members can differ in their site and coverage, and their own records have the known errors."], "members": [{"member": "bare α-Al₂O₃(0001)", "note": "1s of C in C2H5, bonded to 2 H and C, and to Al of the surface; its sort is unchecked against measurements", "r²SCAN": 287.74, "HSE06": 287.79, "PBEsol": 287.9}, {"member": "bare Cu₂O(111)", "note": "1s of C in C2H5Zn, bonded to 3 H and C, and to Cu of the surface; its own record has a doubt; its sort is unchecked against measurements", "r²SCAN": 290.24, "HSE06": 290.45, "PBEsol": 290.21}, {"member": "bare β-Ga₂O₃(010)", "note": "1s of C in C2H5, bonded to 2 H and C, and to Ga of the surface; its sort is unchecked against measurements", "r²SCAN": 289.47, "HSE06": 289.48, "PBEsol": 289.57}]}, {"quantity": "shift from free ZnEt2's C bonded to 2 H, C and Zn, in eV", "methods_and_checks": ["Plane-wave PAW DFT in VASP 6.6.1, as the difference of total energies with and without a core hole, corrected on a surface for the hole's periodic images. Each functional takes the same structure, which r²SCAN+rVV10 in our DFT code relaxed, mostly from a learned potential's proposal. Each element's binding energies are tied to one measured line, so the functionals' agreement on their size shows little, and it's their changes between members that test them. The runs have a frozen core, and on our test molecules r²SCAN's 2p shifts of Al, Si, P and S were on average 6 to 7% larger than all-electron PySCF's, by up to 0.6 eV, and some metals' were off by as large a share or more. A small shift whose initial- and final-state parts nearly cancel can be off by a larger one. A member with unlike atoms of an element gives the sort that its note names. Unless the quantity names an element, that atom can be of another element from one member to the next, as the one that binds comes first. Outside metals each face has its own zero, its vacuum level, so a change of binding energy between faces includes that of their potentials, and spectra wouldn't show it as it stands. Members can differ in their site and coverage, and their own records have the known errors."], "members": [{"member": "bare α-Al₂O₃(0001)", "note": "1s of C in C2H5, bonded to 2 H and C, and to Al of the surface; counted from free ZnEt2's C bonded to 2 H, C and Zn; its sort is unchecked against measurements", "r²SCAN": -1.72, "HSE06": -1.68, "PBEsol": -1.72}, {"member": "bare Cu₂O(111)", "note": "1s of C in C2H5, bonded to 2 H and C, and to O of the surface; counted from free ZnEt2's C bonded to 2 H, C and Zn; its own record has a doubt; its sort is unchecked against measurements. Its energy was slow to settle, probably as electrons drifted into a level that the hole pulls down, so every functional's value may include some or all of that transfer.", "r²SCAN": 1.85, "HSE06": 1.93, "PBEsol": 1.65}, {"member": "bare β-Ga₂O₃(010)", "note": "1s of C in C2H5, bonded to 2 H and C, and to Ga of the surface; counted from free ZnEt2's C bonded to 2 H, C and Zn; its sort is unchecked against measurements", "r²SCAN": 0.01, "HSE06": 0.02, "PBEsol": -0.05}], "agreement": {"margin": 0.1, "all methods": {"on_each_member's_sign": {"agree": 2, "disagree": 0, "too_close_to_tell": 1}, "on_each_pair's_order": {"agree": 3, "disagree": 0}}, "HSE06 against r²SCAN": {"on_each_member's_sign": {"agree": 2, "disagree": 0, "too_close_to_tell": 1}, "on_each_pair's_order": {"agree": 3, "disagree": 0}, "mean_difference": 0.0433, "mean_absolute_difference_as_percent_of_the_mean_size": 3.6, "mean_absolute_difference_in_changes_between_members_as_percent_of_their_mean_size": 2.0}, "PBEsol against r²SCAN": {"on_each_member's_sign": {"agree": 2, "disagree": 0, "too_close_to_tell": 1}, "on_each_pair's_order": {"agree": 3, "disagree": 0}, "mean_difference": -0.0867, "mean_absolute_difference_as_percent_of_the_mean_size": 7.3, "mean_absolute_difference_in_changes_between_members_as_percent_of_their_mean_size": 5.6}}}, {"quantity": "shift from free ZnEt2's C bonded to 3 H and C, in eV", "methods_and_checks": ["Plane-wave PAW DFT in VASP 6.6.1, as the difference of total energies with and without a core hole, corrected on a surface for the hole's periodic images. Each functional takes the same structure, which r²SCAN+rVV10 in our DFT code relaxed, mostly from a learned potential's proposal. Each element's binding energies are tied to one measured line, so the functionals' agreement on their size shows little, and it's their changes between members that test them. The runs have a frozen core, and on our test molecules r²SCAN's 2p shifts of Al, Si, P and S were on average 6 to 7% larger than all-electron PySCF's, by up to 0.6 eV, and some metals' were off by as large a share or more. A small shift whose initial- and final-state parts nearly cancel can be off by a larger one. A member with unlike atoms of an element gives the sort that its note names. Unless the quantity names an element, that atom can be of another element from one member to the next, as the one that binds comes first. Outside metals each face has its own zero, its vacuum level, so a change of binding energy between faces includes that of their potentials, and spectra wouldn't show it as it stands. Members can differ in their site and coverage, and their own records have the known errors."], "members": [{"member": "bare α-Al₂O₃(0001)", "note": "1s of C in C2H5Zn, bonded to 3 H and C; counted from free ZnEt2's C bonded to 3 H and C; its sort is unchecked against measurements", "r²SCAN": 0.2, "HSE06": 0.21, "PBEsol": 0.17}, {"member": "bare Cu₂O(111)", "note": "1s of C in C2H5Zn, bonded to 3 H and C, and to Cu of the surface; counted from free ZnEt2's C bonded to 3 H and C; its own record has a doubt; its sort is unchecked against measurements", "r²SCAN": -0.12, "HSE06": 0.08, "PBEsol": -0.19}, {"member": "bare β-Ga₂O₃(010)", "note": "1s of C in C2H5, bonded to 3 H and C; counted from free ZnEt2's C bonded to 3 H and C; its sort is unchecked against measurements", "r²SCAN": 0.22, "HSE06": 0.24, "PBEsol": 0.14}], "agreement": {"margin": 0.1, "all methods": {"on_each_member's_sign": {"agree": 2, "disagree": 0, "too_close_to_tell": 1}, "on_each_pair's_order": {"agree": 2, "disagree": 0, "too_close_to_tell": 1}}, "HSE06 against r²SCAN": {"on_each_member's_sign": {"agree": 2, "disagree": 0, "too_close_to_tell": 1}, "on_each_pair's_order": {"agree": 2, "disagree": 0, "too_close_to_tell": 1}, "mean_difference": 0.0767, "mean_absolute_difference_as_percent_of_the_mean_size": 42.6, "mean_absolute_difference_in_changes_between_members_as_percent_of_their_mean_size": 55.9}, "PBEsol against r²SCAN": {"on_each_member's_sign": {"agree": 3, "disagree": 0}, "on_each_pair's_order": {"agree": 2, "disagree": 0, "too_close_to_tell": 1}, "mean_difference": -0.06, "mean_absolute_difference_as_percent_of_the_mean_size": 33.3, "mean_absolute_difference_in_changes_between_members_as_percent_of_their_mean_size": 14.7}}}, {"quantity": "shift from the substrate's own line, of a surface atom that the species has changed, in eV", "methods_and_checks": ["Plane-wave PAW DFT in VASP 6.6.1, as the difference of total energies with and without a core hole, corrected on a surface for the hole's periodic images. Each functional takes the same structure, which r²SCAN+rVV10 in our DFT code relaxed, mostly from a learned potential's proposal. Each element's binding energies are tied to one measured line, so the functionals' agreement on their size shows little, and it's their changes between members that test them. The runs have a frozen core, and on our test molecules r²SCAN's 2p shifts of Al, Si, P and S were on average 6 to 7% larger than all-electron PySCF's, by up to 0.6 eV, and some metals' were off by as large a share or more. A small shift whose initial- and final-state parts nearly cancel can be off by a larger one. A member with unlike atoms of an element gives the sort that its note names. Unless the quantity names an element, that atom can be of another element from one member to the next, as the one that binds comes first. Outside metals each face has its own zero, its vacuum level, so a change of binding energy between faces includes that of their potentials, and spectra wouldn't show it as it stands. Members can differ in their site and coverage, and their own records have the known errors."], "members": [{"member": "bare α-Al₂O₃(0001)", "note": "1s of surface O bonded to 3 Al, and to Zn of the species; its sort is unchecked against measurements", "r²SCAN": 0.36, "HSE06": 0.39, "PBEsol": 0.36}, {"member": "bare Cu₂O(111)", "note": "2p3/2 of surface Cu bonded to 2 H and O, and to C of the species; its own record has a doubt; its sort is unchecked against measurements", "r²SCAN": 0.56, "HSE06": 0.69, "PBEsol": 0.52}, {"member": "bare β-Ga₂O₃(010)", "note": "2p3/2 of surface Ga bonded to 3 O, and to C of the species; its sort is unchecked against measurements", "r²SCAN": -0.45, "HSE06": -0.51, "PBEsol": -0.37}], "agreement": {"margin": 0.1, "all methods": {"on_each_member's_sign": {"agree": 3, "disagree": 0}, "on_each_pair's_order": {"agree": 3, "disagree": 0}}, "HSE06 against r²SCAN": {"on_each_member's_sign": {"agree": 3, "disagree": 0}, "on_each_pair's_order": {"agree": 3, "disagree": 0}, "mean_difference": 0.0333, "mean_absolute_difference_as_percent_of_the_mean_size": 16.1, "mean_absolute_difference_in_changes_between_members_as_percent_of_their_mean_size": 18.8}, "PBEsol against r²SCAN": {"on_each_member's_sign": {"agree": 3, "disagree": 0}, "on_each_pair's_order": {"agree": 3, "disagree": 0}, "mean_difference": 0.0133, "mean_absolute_difference_as_percent_of_the_mean_size": 8.8, "mean_absolute_difference_in_changes_between_members_as_percent_of_their_mean_size": 11.9}}}]}